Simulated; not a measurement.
{"formula": "Sc2PtZn", "space_group": "Fm-3m", "property": "orbital make-up of the electronic states", "method": {"name": "r²SCAN, with Löwdin's projections of the states", "program": "our DFT code", "known_error": "In our tests on 61 crystals, our DFT code and VASP agreed within 0.05 eV on a centre and 1 point on a share nine times in ten, but another choice of orbitals often changes a share by 10 to 60% of itself, and typically moves a centre by 0.1 eV, or by 0.3 for an early metal's d and 0.7 for a metal's p."}, "notes": ["Our DFT code projects the states on free atoms' orbitals, made orthogonal by Löwdin's method, and our own script averages over energy, so counts and shares are approximate.", "A shell's centre is the mean energy of the middle 80% of its filled states, over all its element's atoms, and its marks are the means around their 10% and 90% points. Its count includes its share of the bonds, so a formally empty shell has one too.", "In our tests against measurement (in arXiv:1505.05245 and arXiv:2007.11150), r²SCAN put the d states of Zn and Cd 1.6 to 3.2 eV too high.", "Energies are from the Fermi level, and states are counted down to −12 eV, or −17 for Sc 3d and Zn 3d. A shell may have gaps between its marks, so its centre is a mean and needn't be a level. Weight in a distant band can pull a mark far out, and the centre too.", "Densities of states are of both spins, and are converged to about 5%, except beside narrow peaks and in dips. Those at the Fermi level are averaged over about 0.1 eV, so beside a steep edge they take in its tail.", "The rest of the states lies in shells that aren't named, such as most elements' outer s, or in no orbital, as between the atoms. Most metals' empty p shells aren't projected on, so their neighbours' counts and shares take in part of that weight.", "The d shell of Sc is wide enough to take in part of the neighbours' states, so its weight in the filled states and at the Fermi level can be too high.", "These states are calculated without spin–orbit coupling, which would split Pt 5d."], "structure": {"cell": {"a": 6.596}, "sites": [["Sc", "8c", 0.25, 0.25, 0.25], ["Pt", "4a", 0, 0, 0], ["Zn", "4b", 0.5, 0.5, 0.5]], "relaxed_in": "r²SCAN", "starting_structure": "a calculated one from the Open Quantum Materials Database"}, "values": {"filled_shells": {"Sc 3d": {"electrons_per_atom": 2.0, "centre_eV": -2.29, "lower_mark_eV": -5.0, "upper_mark_eV": -0.3}, "Pt 5d": {"electrons_per_atom": 9.0, "centre_eV": -3.82, "lower_mark_eV": -4.5, "upper_mark_eV": -2.8}, "Zn 3d": {"electrons_per_atom": 9.9, "centre_eV": -7.51, "lower_mark_eV": -7.6, "upper_mark_eV": -7.5}}, "states_at_the_fermi_level_per_eV_per_atom": 0.5, "mean_states_per_eV_per_atom_in_ranges_from_the_fermi_level": {"−1.5 to 0 eV": 0.57, "−0.3 to 0 eV": 0.52, "0 to 0.3 eV": 0.42, "0 to 1.5 eV": 1.02}, "shares_at_the_fermi_level_percent": {"Sc 3d": 59, "Pt 5d": 9, "Zn 3d": 1, "the rest": 31}, "states_at_the_fermi_level_per_eV_per_atom_of_its_element": {"Sc 3d": 0.59, "Pt 5d": 0.19, "Zn 3d": 0.012}}, "ground_state": {"method": "r²SCAN", "program": "our DFT code", "energy_above_hull_meV_per_atom": 0, "magnetic_order": "none"}, "notes_on_the_results": {"notes": ["Within 1.5 eV of the Fermi level the density of states, per eV and atom and averaged over about 0.1 eV, is highest (1.68) at +1.30 eV. Within 1.5 eV of the Fermi level it is lowest (0.38) at +0.20 eV."]}, "run_times": {"this_property": ["Our DFT code, r²SCAN single point with density of states (4 atoms, 9×9×9 k-mesh, 17×17×17 k-mesh for the density of states): 10 s on 4 vCPUs (AMD EPYC)."]}}